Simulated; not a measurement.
{"formula": "CsYbInTe3", "space_group": "Cmcm", "property": "relaxed structure and formation energy", "method": {"name": "r²SCAN+rVV10", "program": "our DFT code", "known_error": "On compounds with a large volume per atom in our tests, it missed measured formation enthalpies by 0.06 eV per atom and volumes by 1.7% on average. Its competing phases and elements may have used any of our builds. Put on one zero, their energies agreed within 0.13 meV per atom in nine of ten, but about one magnetic run in fifty ended in another state."}, "notes": ["A learned potential took the relaxation's first steps, and DFT finished it. No distortion of lower symmetry was looked for, except any that an order of spins or orbitals brings, so the crystal may be unstable against one.", "The values with spin–orbit coupling rest on a further run, with no atom moved and the spins started along c. All the others leave it out. In our tests on six compounds, our DFT code and VASP differed by 0.01 eV per atom on average in the coupling's effect on the formation energy.", "The hull is built from a list of measured and predicted phases of these elements, in the same method. Most of those were relaxed by a learned potential and then loosely by DFT, which in a few left the potential's cell as it was.", "A label such as Te1 counts that element's sites, in the structure's order.", "The formation energy is relative to bcc Cs, fcc Yb, fcc In and trigonal Te.", "Our list of phases has no other structure of this formula, so none was compared.", "r²SCAN binds trivalent Yb too weakly, by about 0.6 eV for each Yb atom beyond its usual error, and divalent YbCl₂ by 0.4, in our tests against measurement."], "caution": "Some of these results are doubtful; see the notes after them.", "structure": {"cell": {"a": 4.6, "b": 16.79, "c": 11.892}, "sites": [["Cs", "4c", 0, 0.2518, 0.25], ["Yb", "4a", 0, 0, 0], ["In", "4c", 0, 0.5388, 0.25], ["Te", "4c", 0, 0.9357, 0.25], ["Te", "8f", 0, 0.3747, 0.5519]], "relaxed_in": "r²SCAN+rVV10", "before_relaxation": {"source": "a calculated one from the Open Quantum Materials Database", "space_group": "Cmcm", "cell": {"a": 4.569, "b": 17.362, "c": 12.201}, "sites": [["Cs", "4c", 0, 0.2527, 0.25], ["Yb", "4a", 0, 0, 0], ["In", "4c", 0, 0.5427, 0.25], ["Te", "4c", 0, 0.9379, 0.25], ["Te", "8f", 0, 0.3759, 0.5553]]}}, "values": {"formation_energy_eV_per_atom": -1.202, "energy_above_hull_meV_per_atom": 25, "cohesive_energy_eV_per_atom": 3.4, "band_gap_eV": 0.0, "states_at_fermi_level_per_eV_per_atom": null, "unenhanced_sommerfeld_coefficient_mJ_per_K2_per_mol_of_atoms": null, "density_g_per_cm3": 5.81, "volume_Å3_per_atom": 38.27, "magnetic_order": "ferromagnetic", "kind_of_order_is_decided_in_this_method": false, "net_moment_μB_per_formula_unit": 0.13, "formation_energy_with_spin_orbit_eV_per_atom": -1.191, "band_gap_with_spin_orbit_eV": 0.0, "states_at_fermi_level_with_spin_orbit_per_eV_per_atom": null, "dimensions_of_bonding": 3, "is_polar": false, "nearest_neighbours_Å": {"In–Te": 2.77, "Yb–Te": 3.16, "Cs–Te": 3.85}, "neighbours": {"Cs": "8 Te (2 at 3.85, 4 at 3.92 and 2 at 4.14 Å)", "Yb": "6 Te (2 at 3.16 and 4 at 3.18 Å) [YbTe₆ octahedron]", "In": "4 Te (2 at 2.77 and 2 at 2.88 Å) [InTe₄ tetrahedron, angles 106 to 117°]", "Te1": "2 In at 2.88 Å, 2 Yb at 3.16 Å and 2 Cs at 3.85 Å", "Te2": "1 In at 2.77 Å, 2 Yb at 3.18 Å and 3 Cs (2 at 3.92 and 1 at 4.14 Å)"}, "shortest_distances_of_other_pairs_Å": {"Yb–In": 3.81}, "lowest_mixture_of_other_formulas": [{"formula": "CsInTe2", "space_group": "I4/mcm", "share_of_atoms": 0.667, "formation_energy_eV_per_atom": -0.921, "structure_is_by_analogy": true}, {"formula": "YbTe", "space_group": "Fm-3m", "share_of_atoms": 0.333, "formation_energy_eV_per_atom": -1.84, "structure_is_from": "the Materials Project"}], "energy_above_that_mixture_meV_per_atom": 25}, "notes_on_the_results": {"notes": ["Through its 6 Te, Yb shares edges with 2 Yb and 4 In, and corners with 2 Yb (Yb–Te–Yb 140°). Through its 4 Te, In shares edges with 4 Yb, and corners with 2 In (In–Te–In 106°). That count leaves out Cs.", "The CsInTe₂ in the mixture lies 4 meV per atom below a measured form, which is in space group C2/c (COD 4336326).", "The magnetic order is undecided, since no order with opposed spins was tried. DFT often gives a metal weak moments that the real one lacks, so this one's may not be real.", "It has no gap, as the valence and conduction bands overlap, by at least 0.25 eV. r²SCAN puts ytterbium's filled 4f states too high, which often closes a gap, and then makes its magnetic order unreliable. In that functional the crystal's electrons nearly fill whole bands, so the real one may well be a semiconductor.", "Its moment on Yb probably comes from its 4f states lying too high, since divalent Yb has none.", "No value is given for the states at the Fermi level or the Sommerfeld coefficient, since the states vary too steeply with energy there for an average to describe them."]}, "run_times": {"relaxation_and_ground_state": ["The learned potential PET-MAD, first guess at the structure, which DFT may not use (12 atoms): 13 s on 4 vCPUs (AMD EPYC).", "Our DFT code, r²SCAN+rVV10 single point, 2 runs (12 atoms): 26 s (96 k-points, light settings) and 53 s (24 k-points, spin-polarised) on 4 vCPUs (Intel Xeon).", "Our DFT code, r²SCAN+rVV10 single point, 2 runs (12 atoms, 96 k-points, spin-polarised, light settings): 15 to 21 s each on 16 vCPUs (Intel Xeon).", "Our DFT code, r²SCAN+rVV10 relaxation, 4 runs (12 atoms): from 27 s (270 k-points, 4 steps) to 89 s (96 k-points, spin-polarised, 7 steps) on 16 vCPUs (Intel Xeon), summing to 3.8 min.", "Our DFT code, r²SCAN+rVV10 single point with band energies (12 atoms, 270 k-points, bands at 118 k-points, spin-polarised): 96 s on 16 vCPUs (Intel Xeon).", "Our DFT code, r²SCAN+rVV10 single point with density of states (12 atoms, 60 k-points, 480-point k-mesh for the density of states, spin-polarised): 50 s on 16 vCPUs (Intel Xeon).", "Our DFT code, r²SCAN+rVV10+SOC single point with density of states (12 atoms, 60 k-points, 480-point k-mesh for the density of states): 2.1 min on 16 vCPUs (Intel Xeon).", "Together these used 2.5 vCPU-hours."]}}